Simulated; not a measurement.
{"step": "RuCl4* → RuCl3* + Cl*", "covered_by": "B*, 24 in the cell, or 23.6 a nm²", "face": "Ru(0001)", "about": "Part of a network of reactions for the thermal atomic layer deposition of Ru on itself. The slab was cut from the crystal at rev-vdW-DF2's lattice (a = 2.711, c = 4.276 Å), and is 6.4 Å thick, with its lowest 50% of atoms held. In rev-vdW-DF2's tests of this slab with Cl, CO and an adatom, a finer k-mesh than the energies' moved an energy of adsorption by up to 0.01 eV (0.5%), a wider cell (where the site was the same) by 0.01 eV (0.6%), and more held layers by 0.07 eV (3.3%), where the percentages are of those energies' mean size.", "method": "Plane-wave PAW DFT in our DFT code. rev-vdW-DF2 made the structures and vibrations, from starts that learned potentials proposed, and r²SCAN+rVV10, optB88-vdW and RPBE are single points on those structures. optB88-vdW is close kin to rev-vdW-DF2, so their agreement shows little. RPBE has no dispersion, so it binds large fragments too weakly, to the slab and to each other. A star marks what is adsorbed. Energies are electronic, with no zero-point energy unless they say so. PET-MAD ran with D3 dispersion. The slab is Ru64, with its lowest 32 atoms held, in a cell of 1.02 nm² by 25 Å, with a dipole correction. Its k-mesh is 2×2 shifted for structures and 3×3 shifted for energies, which are extrapolated from a Gaussian smearing of 0.2 eV. Each energy had a search for lower electronic states. rev-vdW-DF2's also tested for a magnet, and the other methods have spin only where it found one. In a bond or a structure the slab's atoms are marked (s) and the layer's (l), and z is from the slab's highest atom under the layer alone. Atoms count as bonded within 1.22 times the sum of their covalent radii plus 0.1 Å, and hollows of different stacking aren't told apart. Wavenumbers are with the slab held still, so by the reduced mass the stretch of a bond to one of its atoms is too low, by up to about half where that atom is much the lighter. The layer is held still too, so the stretch of a heavy atom's bond to one of its light atoms can be several times too low. The layer serves as the surface. Its atoms stay near their places in the lowest arrangement found in which all touch the slab, and none of the slab's moves by over about 1.8 Å. Each energy is taken against that layer alone. Whatever the equation names is added to the whole layer. Whether such a layer would form, or last at a process's temperature, isn't tested here. Each reactant and product is at its lowest found, in a cell of its own with the whole layer.", "the_layer_alone_in_rev-vdW-DF2": {"copies_by_their_bonds": {"B to 3 Ru": 14, "B to 2 Ru": 7, "B to 1 Ru": 3}, "contacts_of_bonding_length_between_copies": {"B–B": 40}}, "search": "The learned potential PET-MAD began 18 scans and 40 guesses with the bonds half made, and refined the lowest. Another search began from a low pose of RuCl4* that DFT had relaxed, and DFT also tried pulling that apart. DFT tried only the lowest few paths, and a lower one may exist. Moves between sites are taken to be faster than the step.", "known_errors": ["Against 15 barriers of small molecules on Ru, Rh, Ir and NiAl, derived from measurements (three are those of functionals that match molecular beams, one of them RPBE), the mean absolute error was 0.41 eV (46% of the mean size) in rev-vdW-DF2, 0.50 (55%) in r²SCAN+rVV10, 0.35 (39%) in optB88-vdW and 0.16 (18%) in RPBE. On average rev-vdW-DF2 put the 7 from the gas 0.56 eV (77%) too low, the 5 splittings on the surface 0.29 eV (31%) too low and the 3 recombinations 0.28 eV (22%) too high. In rev-vdW-DF2, 29 differences between them of over 0.2 eV (0.87 on average) were 58% off, and 86% had the right sign. So rev-vdW-DF2 missed our pass mark (0.2 eV and 25%, with differences under 50% off and 85% right in sign). RPBE met it. Trends between faces are barely tested. No measured case had a halogen, a precursor or a large ligand, or was on Mo or a silicide.", "In all 26 whole reactions that were checked against tabulated enthalpies (of metal halides, carbonyls and RuO₄), all four methods put the way from the gaseous precursor to the film too far uphill, by a mean 1.6 to 1.9 eV a molecule (47% to 57% of the mean size). Their spread doesn't show this error, and how it's shared among the steps is unknown.", "That check is of clean faces. Among spectators only two values were checked, water's binding among O on Ru and CO's barrier to burning among O on Rh (with 0.44 of a layer, against the measured 0.5), and the mean absolute error was 0.18 eV (20% of the mean size) in rev-vdW-DF2, 0.33 (37%) in r²SCAN+rVV10, 0.18 (21%) in optB88-vdW and 0.27 (30%) in RPBE. These are too few for a pass.", "A lower arrangement may exist. A fragment that is no step's reactant has seldom had such a start.", "Of 161 random states and tops on covered faces, a search twice as long from another seed found one lower by over 0.1 eV for 29 (18%), by 1.12 eV at most, and only a higher one for 25. It found one for 1 of the 2 that had none.", "In 14 random cases with no spin in the narrower cells, VASP's r²SCAN+rVV10 gave the saddles' heights over their two ends within 0.008 eV of this program's on average (1.0% of their mean size), and 0.04 eV at worst."], "outcome": "The top is a saddle that was converged on DFT's forces, with a negative curvature along its mode. DFT relaxations from its two sides gave the structures before and after it. Those could stop at 0.05 eV/Å, so either may be a shelf and no true minimum.", "top_above_the_reactants_eV": {"covered": {"r²SCAN+rVV10": 0.56, "optB88-vdW": 0.45, "RPBE": 0.32}, "clean": {"rev-vdW-DF2": 0.25, "r²SCAN+rVV10": 0.3, "optB88-vdW": 0.27, "RPBE": 0.28}}, "top_above_the_free_molecule_eV": {"covered": {"rev-vdW-DF2": -4.12, "r²SCAN+rVV10": -4.21, "optB88-vdW": -3.99, "RPBE": -2.44, "range": "1.77 eV, 48% of their mean size (0.22 eV without RPBE)", "signs": "agree"}, "clean": {"rev-vdW-DF2": -5.91, "r²SCAN+rVV10": -6.44, "optB88-vdW": -5.77, "RPBE": -3.63}}, "rise_of_the_top_from_the_clean_face_eV": {"r²SCAN+rVV10": 2.23, "optB88-vdW": 1.78, "RPBE": 1.19, "signs": "agree"}, "rates": {"about": "By transition-state theory, at kT/h over the highest in free energy of the top and the two sides, with no tunnelling, diffusion or count of equivalent paths. Where two fragments meet, a constant is per site, and is to be multiplied by both coverages. The adsorbate's atoms vibrate harmonically on a rigid slab, with imaginary modes and those under 50 cm⁻¹ raised to that, which understates the entropy of what is loosely bound. They leave out the layer's own vibrations and the entropy of its arrangements. The products apart have no energy here, so no rise to them is counted.", "°C": [200, 300, 400], "forward": {"rev-vdW-DF2_zero_point_change_to_the_top_eV": -0.02, "rev-vdW-DF2_prefactor_over_the_top_at_300_°C_per_s": "4.5e+12", "log10_rate_constant_per_s": {"rev-vdW-DF2": [7.5, 8.4, 9.0], "r²SCAN+rVV10": [6.9, 7.9, 8.6], "optB88-vdW": [8.0, 8.9, 9.4], "RPBE": [9.4, 10.0, 10.4], "range": [2.5, 2.1, 1.8], "range_without_RPBE": [1.1, 1.0, 0.8]}}, "from_the_gas": {"about": "Of an ideal gas that is trapped at every collision, and then either leaves or takes this step, on 15 sites a nm².", "collisions_per_site_and_s_at_10_Pa": [5200.0, 4700.0, 4300.0], "log10_chance_per_collision": {"rev-vdW-DF2": [0.0, 0.0, 0.0], "r²SCAN+rVV10": [0.0, 0.0, 0.0], "optB88-vdW": [0.0, 0.0, 0.0], "RPBE": [0.0, 0.0, 0.0], "range": [0.0, 0.0, 0.0], "range_without_RPBE": [0.0, 0.0, 0.0]}}}, "in_rev-vdW-DF2": {"apart": {"RuCl4*": "Ru to 4 B; Cl to 1 B (×3)", "Cl*": "Cl to 1 B"}, "along_the_path": {"before": {"eV_against_the_top_on_the_structures_mesh": -0.01, "parting_Ru1–Cl3_Å": 2.57, "bonded": "Ru to 3 B; Cl to 1 B (×3)"}, "top": {"eV_against_the_top_on_the_structures_mesh": 0.0, "parting_Ru1–Cl3_Å": 2.76, "bonded": "Ru to 3 B; Cl to 1 B (×3)"}, "after": {"eV_against_the_top_on_the_structures_mesh": -0.5, "parting_Ru1–Cl3_Å": 4.12, "bonded": "Ru to 4 B and 1 Ru; Cl to 1 B (×3)"}}, "at_the_top": {"bonds_to_the_slab_Å": {"Ru1–B(l)": [2.12, 2.14, 2.23], "Cl2–B(l)": [1.87], "Cl3–B(l)": [1.85], "Cl5–B(l)": [1.94]}, "own_bonds_Å": {"Ru1–Cl2": 2.48, "Ru1–Cl3": 2.76, "Ru1–Cl4": 2.28, "Ru1–Cl5": 2.43}, "bader_charge_e": -1.55, "bader_charges_e": {"Ru1": 0.55, "Cl2": -0.55, "Cl3": -0.59, "Cl4": -0.43, "Cl5": -0.53}, "work_function_eV": {"the_layer_alone": 5.31, "with_it": 5.48}, "moment_of_the_cell_μB": 0.41, "wavenumbers_cm-1": "40i 75 93 102 119 131 149 177 185 220 248 286 305 333 353", "structure_Å": "Ru1 0.00 0.00 3.25; Cl2 -2.47 -0.14 3.37; Cl3 2.53 0.53 4.22; Cl4 -0.02 -1.92 4.48; Cl5 0.23 2.41 3.05; B(l) 0.28 -1.33 1.63; B(l) 1.35 0.21 1.49; B(l) -0.72 0.24 1.25; B(l) -3.21 0.23 1.69; B(l) 2.77 0.88 2.42; B(l) 1.45 1.98 1.60"}}, "notes": ["Each method takes the free molecule at its own lowest spin, with 0 unpaired electrons in rev-vdW-DF2, but 4 in r²SCAN+rVV10. On the surface they all began from rev-vdW-DF2's spin, so one that favours another may bind it too weakly, by up to several tenths of an eV."], "doubts": ["Some of these results are doubtful; see the notes after them."], "notes_on_the_results": {"doubts": ["RuCl4* moves an atom of the slab or the layer by 1.35 Å, so it doesn't simply lie on the face as that was cut.", "RuCl4* is 0.46 eV higher in rev-vdW-DF2 in the lowest pose found with no bond past the usual limit.", "In rev-vdW-DF2 1 of 6 starts of RuCl4* didn't stay as they were. The lowest of those became RuCl3* + Cl*, 0.08 eV below the given state, which may be short-lived.", "On PET-MAD 47 of 112 starts of RuCl4* on the clean face broke up, so it may split as it lands. Its state is only the lowest that stayed whole.", "Cl* moves distant atoms of the slab or the layer by up to 0.87 Å, so its energy may include a change of the face itself."]}, "run_times": ["a search for a fragment's layers with the learned potential PET-MAD (88 atoms): 1,464 s on 16 vCPUs (AMD EPYC).", "anneals by molecular dynamics, and relaxations with a learned potential, and not DFT (88 atoms): 87 s on one shared H100.", "relaxations with a learned potential, and not DFT (88 atoms): 2 s on one shared H100.", "rev-vdW-DF2 relaxation of a slab in our DFT code, 5 runs (88 atoms): 61 to 189 s each on 16 vCPUs (AMD EPYC, Intel Xeon).", "rev-vdW-DF2 single point on a slab in our DFT code, with a search for lower electronic states, 4 runs (88 to 93 atoms): 57 to 1,162 s each on 16 vCPUs (AMD EPYC, Intel Xeon).", "a search for a fragment's poses with the learned potential PET-MAD (93 atoms): 1,142 s on 16 vCPUs (AMD EPYC).", "a search for a step's saddles with the learned potential PET-MAD, 2 runs (93 atoms): 1,236 to 3,178 s each on 16 vCPUs (Intel Xeon).", "rev-vdW-DF2 search for a saddle and its ends in our DFT code, with the learned potential PET-MAD choosing the steps, 3 runs (93 atoms): 993 to 2,995 s each on 16 vCPUs (AMD EPYC, Intel Xeon).", "r²SCAN+rVV10 single point on a slab in our DFT code, with a search for lower electronic states, 2 runs (88 to 93 atoms): 378 to 493 s each on 16 vCPUs (AMD EPYC, Intel Xeon).", "optB88-vdW single point on a slab in our DFT code, with a search for lower electronic states, 2 runs (88 to 93 atoms): 52 to 279 s each on 16 vCPUs (AMD EPYC, Intel Xeon).", "RPBE single point on a slab in our DFT code, with a search for lower electronic states, 2 runs (88 to 93 atoms): 123 to 336 s each on 16 vCPUs (Intel Xeon).", "rev-vdW-DF2 force constants of an adsorbate by finite differences in our DFT code (93 atoms): 894 s on 16 vCPUs (AMD EPYC)."]}